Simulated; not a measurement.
{"step": "MoNBr* → MoN* + Br*", "face": "β-Mo₂N(001)", "about": "Part of a network of reactions for the thermal atomic layer deposition of Mo2N on itself. In rev-vdW-DF2 it had the lowest surface energy of 12 endings with the film's own formula, of 8 low-index faces that aren't polar, each in its smallest cell. In rev-vdW-DF2's tests of this slab with Cl, CO and an adatom, a finer k-mesh than the energies' moved an energy of adsorption by up to 0.03 eV (1.3%), a wider cell (where the site was the same) by 0.01 eV (0.4%), and more held layers by 0.01 eV (0.6%), where the percentages are of those energies' mean size. In rev-vdW-DF2 3.5% of the bulk crystal's phonon modes are imaginary, down to 125i cm⁻¹, so it may distort, though this slab didn't. By that functional's static energies this ending would take up more N wherever the film is stable, so a lone fragment here binds to a face that would probably be partly covered. Vibrations are taken on a rigid slab, so by the reduced mass the stretch of a bond to one of its N, other than H's, can be a quarter or more too low. The film is taken to be this form of the crystal, though it may grow in another, or be amorphous.", "method": "Plane-wave PAW DFT in our DFT code. rev-vdW-DF2 made the structures and vibrations, from starts that learned potentials proposed, and r²SCAN+rVV10, optB88-vdW and RPBE are single points on those structures. optB88-vdW is close kin to rev-vdW-DF2, so their agreement shows little, and RPBE has no dispersion, so it binds large fragments too weakly. A star marks what is adsorbed. Each fragment is alone in its cell on a clean face, where a film that grows is crowded and rough. Energies are electronic, with no zero-point energy unless they say so. The slab is Mo72N36, with its lowest 72 atoms held, in a cell of 1.08 nm² by 25 Å, with a dipole correction. Its k-mesh is 2×2 shifted for structures and 3×3 shifted for energies, which are extrapolated from a Gaussian smearing of 0.2 eV. Each energy had a search for lower electronic states. rev-vdW-DF2's also tested for a magnet, and the other methods have spin only where it found one. Wavenumbers are with the slab held still, so by the reduced mass the stretch of a bond to one of its atoms is too low, by up to about half where that atom is much the lighter. Reactants and products are each at their lowest found, and apart, from runs that aren't among those timed here. Atoms count as bonded within 1.22 times the sum of their covalent radii plus 0.1 Å, and hollows of different stacking aren't told apart.", "search": "The learned potential PET-MAD began 18 scans and 40 guesses with the bonds half made, and refined the lowest, which it also tried at 24 other places. Another learned potential climbed from 32 copies of the lowest tops. DFT tried 4 of the lowest paths, and a lower one may exist. Moves between sites and conformers are taken to be faster than the step. One calculator jumped between all these structures, which is the likely cause of any warning on its trajectory's energy.", "known_errors": ["Against 15 barriers of small molecules on Ru, Rh, Ir and NiAl, derived from measurements (three are those of functionals that match molecular beams, one of them RPBE), the mean absolute error was 0.41 eV (46% of the mean size) in rev-vdW-DF2, 0.50 (55%) in r²SCAN+rVV10, 0.35 (39%) in optB88-vdW and 0.16 (18%) in RPBE. On average rev-vdW-DF2 put the 7 from the gas 0.56 eV (77%) too low, the 5 splittings on the surface 0.29 eV (31%) too low and the 3 recombinations 0.28 eV (22%) too high. In rev-vdW-DF2, 29 differences between them of over 0.2 eV (0.87 on average) were 58% off, and 86% had the right sign. So rev-vdW-DF2 missed our pass mark (0.2 eV and 25%, with differences under 50% off and 85% right in sign). RPBE met it. Trends between faces are barely tested. No measured case had a halogen, a precursor or a large ligand, or was on Mo or a silicide.", "In all 26 whole reactions that were checked against tabulated enthalpies (of metal halides, carbonyls and RuO₄), all four methods put the way from the gaseous precursor to the film too far uphill, by a mean 1.6 to 1.9 eV a molecule (47% to 57% of the mean size). Their spread doesn't show this error, and how it's shared among the steps is unknown.", "A random 162 steps were searched again on PET-MAD alone, about three times as hard and from another seed. In rev-vdW-DF2 its top was over 0.1 eV lower (about 14% of a typical barrier) in 24, and that much higher in 11. Only 10 of the lower ones were converged saddles that lead to the products, and those were at most 0.5 eV lower.", "As a test of the program alone, VASP made r²SCAN+rVV10 single points on the same structures for 1099 steps of smaller fragments without spin. Its barriers differed from our DFT code's by a mean 0.004 eV (0.6% of their mean size), and by at most 0.03."], "outcome": "The top is a saddle that was converged on DFT's forces, with a negative curvature along its mode. DFT relaxations from its two sides gave the structures before and after it. Those could stop at 0.05 eV/Å, so either may be a shelf and no true minimum.", "reaction_energy_eV": {"rev-vdW-DF2": 0.41, "r²SCAN+rVV10": 0.52, "optB88-vdW": 0.42, "RPBE": 0.73, "range": "0.32 eV, 62% of their mean size (0.11 eV without RPBE)", "signs": "agree"}, "in_rev-vdW-DF2": {"apart": {"MoNBr*": "Mo to 4 Mo; Br to 1 Mo; N to 1 Mo", "MoN*": "Mo to 4 Mo; N to 2 Mo", "Br*": "Br to 4 Mo"}, "along_the_path": {"before": {"eV_against_the_top_on_the_structures_mesh": -0.25, "parting_Mo1–Br2_Å": 2.59, "bonded": "Mo to 4 Mo; Br to 1 Mo; N to 2 Mo"}, "top": {"eV_against_the_top_on_the_structures_mesh": 0.0, "parting_Mo1–Br2_Å": 4.08, "bonded": "Mo to 4 Mo; Br to 4 Mo; N to 2 Mo"}, "after": {"eV_against_the_top_on_the_structures_mesh": -0.03, "parting_Mo1–Br2_Å": 4.49, "bonded": "Mo to 4 Mo; Br to 2 Mo; N to 2 Mo"}}, "at_the_top": {"bonds_to_the_slab_Å": {"Mo1–Mo(s)": [2.4, 2.54, 3.09, 3.21], "Br2–Mo(s)": [2.73, 2.79, 3.04, 3.17], "N3–Mo(s)": [2.09, 2.11]}, "own_bonds_Å": {"Mo1–N3": 1.81}, "bader_charge_e": -1.04, "bader_charges_e": {"Mo1": 0.64, "Br2": -0.53, "N3": -1.15}, "work_function_eV": {"clean": 4.15, "with_it": 4.12}, "d_band_centre_of_the_bonded_atoms_when_clean_eV": -0.29, "largest_move_of_a_slab_atom_Å": 0.2, "wavenumbers_cm-1": "29 57 103 130 140 178 283 425 728", "structure_Å": "Mo1 0.00 0.00 1.51; Br2 2.18 -3.45 1.78; N3 -1.80 -0.10 1.32; Mo(s) -2.26 -1.48 -0.21; Mo(s) 0.66 1.42 -0.31; Mo(s) -2.25 1.26 -0.20; Mo(s) 0.67 -1.73 -0.23; Mo(s) 3.66 -1.61 -0.34; Mo(s) 0.72 -4.57 -0.33; Mo(s) 3.65 -4.52 -0.26"}}, "doubts": ["Some of these results are doubtful; see the notes after them."], "notes_on_the_results": {"doubts": ["On a rigid slab the saddle has no imaginary mode, so its lowest one is left out of the rates."]}, "run_times": ["a search for a fragment's poses with the learned potential PET-MAD (111 atoms): 486 s on 16 vCPUs (Intel Xeon).", "a search for a step's saddles with the learned potential PET-MAD (111 atoms): 500 s on 16 vCPUs (Intel Xeon).", "rev-vdW-DF2 search for a saddle and its ends in our DFT code, with the learned potential PET-MAD choosing the steps, 2 runs (111 atoms): 986 to 1,138 s each on 16 vCPUs (AMD EPYC, Intel Xeon).", "rev-vdW-DF2 relaxation of a slab in our DFT code (108 atoms): 56 s on 16 vCPUs (AMD EPYC).", "rev-vdW-DF2 single point on a slab in our DFT code, with a search for lower electronic states, 3 runs (108 to 111 atoms): 35 to 953 s each on 16 vCPUs (AMD EPYC, Intel Xeon).", "r²SCAN+rVV10 single point on a slab in our DFT code, with a search for lower electronic states, 2 runs (108 to 111 atoms): 332 to 714 s each on 16 vCPUs (Intel Xeon).", "optB88-vdW single point on a slab in our DFT code, with a search for lower electronic states, 2 runs (108 to 111 atoms): 131 to 247 s each on 16 vCPUs (Intel Xeon).", "RPBE single point on a slab in our DFT code, with a search for lower electronic states, 2 runs (108 to 111 atoms): 56 to 180 s each on 16 vCPUs (AMD EPYC, Intel Xeon).", "searches for saddles and their ends with a learned potential, and not DFT (111 atoms): 22 s on one shared H100.", "rev-vdW-DF2 force constants of an adsorbate by finite differences in our DFT code (111 atoms): 372 s on 16 vCPUs (AMD EPYC)."]}